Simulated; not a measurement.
{"formula": "La8RuIrPd2", "space_group": "P2/m", "property": "orbital make-up of the electronic states", "method": {"name": "r²SCAN, with Löwdin's projections of the states", "program": "our DFT code", "known_error": "In our tests on 61 crystals, our DFT code and VASP agreed within 0.05 eV on a centre and 1 point on a share nine times in ten, but another choice of orbitals often changes a share by 10 to 60% of itself, and typically moves a centre by 0.1 eV, or by 0.3 for an early metal's d and 0.7 for a metal's p."}, "notes": ["Our DFT code projects the states on free atoms' orbitals, made orthogonal by Löwdin's method, and our own script averages over energy, so counts and shares are approximate.", "A shell's centre is the mean energy of the middle 80% of its filled states, over all its element's atoms, and its marks are the means around their 10% and 90% points. Its count includes its share of the bonds, so a formally empty shell has one too.", "Energies are from the Fermi level, and states are counted down to −12 eV, or −17 for La 5d. A shell may have gaps between its marks, so its centre is a mean and needn't be a level. Weight in a distant band can pull a mark far out, and the centre too.", "Densities of states are of both spins, and are converged to about 5%, except beside narrow peaks and in dips. Those at the Fermi level are averaged over about 0.1 eV, so beside a steep edge they take in its tail.", "The rest of the states lies in shells that aren't named, such as most elements' outer s, or in no orbital, as between the atoms. Most metals' empty p shells aren't projected on, so their neighbours' counts and shares take in part of that weight.", "The d shell of La is wide enough to take in part of the neighbours' states, so its weight in the filled states and at the Fermi level can be too high.", "The f shell of La is empty in the free atom, so its count is mixed in from other states, and its weight in the filled states and at the Fermi level depends much on the projection.", "These states are calculated without spin–orbit coupling, which would split Ir 5d."], "values": {"filled_shells": {"La 5d": {"electrons_per_atom": 2.1, "centre_eV": -1.7, "lower_mark_eV": -3.6, "upper_mark_eV": -0.2}, "La 4f": {"electrons_per_atom": 0.2, "centre_eV": -2.05, "lower_mark_eV": -3.7, "upper_mark_eV": -0.2}, "Ru 4d": {"electrons_per_atom": 7.4, "centre_eV": -2.19, "lower_mark_eV": -2.7, "upper_mark_eV": -1.7}, "Ir 5d": {"electrons_per_atom": 7.9, "centre_eV": -2.98, "lower_mark_eV": -3.4, "upper_mark_eV": -2.4}, "Pd 4d": {"electrons_per_atom": 9.2, "centre_eV": -3.7, "lower_mark_eV": -4.0, "upper_mark_eV": -3.3}}, "states_at_the_fermi_level_per_eV_per_atom": 0.83, "mean_states_per_eV_per_atom_in_ranges_from_the_fermi_level": {"−1.5 to 0 eV": 0.71, "−0.3 to 0 eV": 0.89, "0 to 0.3 eV": 0.81, "0 to 1.5 eV": 1.3}, "shares_at_the_fermi_level_percent": {"La 5d": 74, "La 4f": 7, "Pd 4d": 2, "Ru 4d": 2, "Ir 5d": 1, "the rest": 15}, "states_at_the_fermi_level_per_eV_per_atom_of_its_element": {"La 5d": 0.92, "La 4f": 0.084, "Ru 4d": 0.16, "Ir 5d": 0.11, "Pd 4d": 0.095}}, "structure": {"cell": {"a": 6.255, "b": 8.85, "c": 7.065, "beta": 95.27}, "sites": [["La", "2m", 0.3938, 0, 0.2404], ["La", "2n", 0.3951, 0.5, 0.2419], ["La", "4o", 0.1126, 0.2461, 0.7715], ["Ru", "1a", 0, 0, 0], ["Ir", "1b", 0, 0.5, 0], ["Pd", "2l", 0.5, 0.2504, 0.5]], "relaxed_in": "r²SCAN", "starting_structure": "a calculated one from the Alexandria database"}, "ground_state": {"method": "r²SCAN", "program": "our DFT code", "energy_above_hull_meV_per_atom": 65, "magnetic_order": "none"}, "notes_on_the_results": {"notes": ["Within 1.5 eV of the Fermi level the density of states, per eV and atom and averaged over about 0.1 eV, is highest (2.17) at the upper end of that range. Within 1.5 eV of the Fermi level it is lowest (0.37) at the lower end of that range."]}, "run_times": {"this_property": ["Our DFT code, r²SCAN single point with density of states (12 atoms, 120 k-points, 880-point k-mesh for the density of states): 2.2 min on 16 vCPUs (Intel Xeon)."]}}